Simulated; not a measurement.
{"formula": "Rb4K3AgF8", "space_group": "R-3m", "property": "relaxed structure and formation energy", "method": {"name": "r²SCAN", "program": "dft", "known_error": "On oxides and halides in our tests, it missed measured formation enthalpies by 0.07 eV per atom and volumes by 1% on average. Its competing phases and elements may have used any of our builds. Put on one zero, their energies agreed within 0.13 meV per atom in nine of ten, but about one magnetic run in fifty ended in another state."}, "notes": ["The hull is built from a list of measured and predicted phases of these elements, in the same method. Most of those were relaxed by a learned potential and then loosely by DFT, which in a few left the potential's cell as it was.", "In our tests the cohesive energies of 22 transition metals missed by 0.4 eV per atom on average, and a compound carries its elements' errors in proportion.", "A label such as Rb1 counts that element's sites, in the structure's order.", "The formation energy is relative to bcc Rb, bcc K, fcc Ag and F₂ molecules.", "Our list of phases has no other structure of this formula, so none was compared.", "r²SCAN puts Cu's and Ag's filled d levels too high, so such a compound's gap is typically 1 to 2 eV too narrow, and can close."], "caution": "Some of these results are doubtful; see the notes after them.", "structure": {"cell": {"a": 7.654, "c": 18.755}, "sites": [["Rb", "3a", 0, 0, 0], ["Rb", "9e", 0.5, 0, 0], ["K", "9d", 0.5, 0, 0.5], ["Ag", "3b", 0, 0, 0.5], ["F", "6c", 0, 0, 0.2447], ["F", "18h", 0.1629, 0.8371, 0.5763]], "relaxed_in": "r²SCAN", "before_relaxation": {"source": "a calculated one from the Alexandria database", "space_group": "C2/m", "cell": {"a": 13.571, "b": 7.763, "c": 7.78, "beta": 124.9}, "sites": [["Rb", "2a", 0, 0, 0], ["Rb", "2b", 0, 0.5, 0], ["Rb", "4f", 0.25, 0.25, 0.5], ["K", "2c", 0, 0, 0.5], ["K", "4e", 0.25, 0.25, 0], ["Ag", "2d", 0, 0.5, 0.5], ["F", "4i", 0.2456, 0, 0.7549], ["F", "4i", 0.25, 0, 0.2404], ["F", "8j", 0.0043, 0.259, 0.7361]]}}, "values": {"formation_energy_eV_per_atom": -2.657, "energy_above_hull_meV_per_atom": 27, "cohesive_energy_eV_per_atom": 3.62, "band_gap_eV": 3.85, "density_g_per_cm3": 3.76, "volume_Å3_per_atom": 19.82, "magnetic_order": "none", "dimensions_of_bonding": 3, "is_polar": false, "nearest_neighbours_Å": {"Ag–F": 2.59, "K–F": 2.65, "Rb–F": 2.76}, "neighbours": {"Rb1": "6 F at 2.82 Å [RbF₆ octahedron]", "Rb2": "6 F (2 at 2.76 and 4 at 2.77 Å) [RbF₆ octahedron, angles 85 to 95°]", "K": "6 F at 2.65 Å [KF₆ octahedron, angles 85 to 95°]", "Ag": "6 F at 2.59 Å [AgF₆ octahedron]", "F1": "3 K at 2.65 Å and 3 Rb at 2.76 Å", "F2": "1 Ag at 2.59 Å, 2 K at 2.65 Å and 3 Rb (2 at 2.77 and 1 at 2.82 Å)"}, "shortest_distances_of_other_pairs_Å": {"Rb–Rb": 3.83, "K–K": 3.83, "K–Ag": 3.83, "Rb–K": 3.83, "Rb–Ag": 3.83}, "lowest_mixture_of_other_formulas": [{"formula": "RbF", "space_group": "Fm-3m", "share_of_atoms": 0.475, "formation_energy_eV_per_atom": -2.87, "structure_is_from": "the Materials Project"}, {"formula": "KF", "space_group": "Fm-3m", "share_of_atoms": 0.35, "formation_energy_eV_per_atom": -2.929, "structure_is_from": "the Materials Project"}, {"formula": "KAg4F4", "space_group": "I4/m", "share_of_atoms": 0.113, "formation_energy_eV_per_atom": -1.479, "structure_is_from": "our own calculations"}, {"formula": "RbAgF3", "space_group": "I4/mcm", "share_of_atoms": 0.062, "formation_energy_eV_per_atom": -2.067, "structure_is_from": "the Materials Project"}], "energy_above_that_mixture_meV_per_atom": 27}, "notes_on_the_results": {"notes": ["DFT reaches this structure both by itself and after a learned potential has taken the relaxation's first steps. No distortion of lower symmetry was looked for, except any that an order of spins or orbitals brings, so the crystal may be unstable against one.", "The crystal's relaxation began in space group C2/m with 16 atoms in the primitive cell, and ended within 0.03 Å of the higher symmetry of space group R-3m.", "No moments survive from a start with parallel spins.", "Whether the band gap is direct is left open, since the calculated cell is nearly 4 copies of a smaller one, whose bands it folds together."]}, "run_times": {"relaxation_and_ground_state": ["The learned potential PET-MAD, first guess at the structure, which DFT may not use (16 atoms): 13 s on 4 vCPUs (AMD EPYC).", "r²SCAN single point, 2 runs (16 atoms, 3×3×3 k-mesh, spin-polarised): 29 to 30 s each on 4 vCPUs (Intel Xeon).", "r²SCAN relaxation, 2 runs (16 atoms): 12 s (3×3×3 k-mesh, 6 steps) and 13 s (5×5×5 k-mesh, 2 steps) on 16 vCPUs.", "r²SCAN relaxation (16 atoms, 16 k-points, 4 steps): 20 s on 4 vCPUs (Intel Xeon).", "r²SCAN single point with band energies, 2 runs (16 atoms, 3×3×3 k-mesh): 13 s (bands at 78 k-points) and 14 s (bands at 42 k-points) on 16 vCPUs (Intel Xeon).", "Together these used 20 vCPU-minutes."]}}